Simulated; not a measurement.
{"formula": "CuRh2O4", "space_group": "Fd-3m", "property": "optical response and colour of a metal", "method": {"name": "r²SCAN+U (U = 3 eV on Cu)", "program": "dft", "known_error": "In our tests on 21 metals, its reflectance near 633 nm missed the measured one by 4 percentage points in the median, but by 19 to 28 in copper, TiN and AuAl₂, and in an earlier test by 38 in VN."}, "notes": ["The spectrum is that of independent particles, without local fields or spin–orbit coupling. The free electrons' damping isn't calculated, but taken as 0.1 eV. The transitions between bands are smeared by 0.1 eV, and their lifetimes, which would smooth peaks and dips, are left out.", "A reflectance is a flat surface's at normal incidence, and the colour is that of its mirror reflection in daylight. They and ε are means over polarisations. The film is free-standing and has that mean ε, and the sunlight is AM1.5G. The sphere is far smaller than the wavelength, and a value for a range is a mean over photon energy.", "These are the figures of the magnetic order that is given, and can change much with that order. The plasma energy and colour can be far off if the moments are false.", "The lowest plasmon is taken as the first energy at which ε₁ rises through zero with an ε₂ under 2, or under 5 if that zero is sharp. The strongest peak of energy loss can lie far higher. Over 8 eV ε₁ often grazes zero, so the plasmon can be many eV wide, and another zero could have counted. Its energy hasn't been tested against measurement.", "The remaining notes are on the crystal's structure and ground state.", "A measured crystal that otherwise matches it is reported with a distortion to a lower symmetry, which the calculated one lacks.", "A real form can lie above another if it is made at high pressure or temperature. DFT can also misrank two forms, as r²SCAN puts rutile above anatase, and hcp Co above bcc.", "r²SCAN+U can choose the wrong magnetic order, or give one to a crystal that really has none."], "caution": "The crystal's structure or ground state is in some doubt; see the notes after the results.", "structure": {"origin_choice": 2, "cell": {"a": 8.531}, "sites": [["Cu", "8a", 0.125, 0.125, 0.125], ["Rh", "16d", 0.5, 0.5, 0.5], ["O", "32e", 0.2626, 0.2626, 0.2626]], "relaxed_in": "r²SCAN+U (U = 3 eV on Cu)", "starting_structure": "a calculated one from the Materials Project"}, "values": {"unscreened_plasma_energy_of_free_electrons_eV": 1.84, "lowest_plasmon_eV": 8.48, "interband_onset_eV": null, "reflectance_percent": {"450 nm": 30, "550 nm": 24, "633 nm": 26, "650 nm": 25}, "permittivity_at_633_nm": {"ε1": 8.0, "ε2": 3.9}, "interband_ε2": {"0.5 eV": 7.6, "0.75 eV": 8.3, "1 eV": 3.6, "1.25 eV": 3.8, "1.5 eV": 1.7, "2 eV": 4.2, "3 eV": 7.4, "5 eV": 2.9}, "colour_CIELAB": {"L*": 57, "a*": 4, "b*": -6, "C*": 7}, "sunlight_absorbed_by_an_opaque_piece_percent": 73, "daylight_through_a_10_nm_film_percent": 61, "absorption_of_a_small_sphere_in_water_um2_per_um3": {"400 to 700 nm": 8.4, "700 to 1350 nm": 7.0}, "mean_interband_ε2_from_800_to_2500_nm": 4.6}, "ground_state": {"method": "r²SCAN+U", "program": "dft", "energy_above_hull_meV_per_atom": 36, "magnetic_order": "ferromagnetic", "kind_of_order_is_decided_in_this_method": false}, "notes_on_the_results": {"notes": ["The mean ε₁ first rises through zero at 0.96 eV, but with an ε₂ of 4.5 that is too damped to count as a plasmon. With such a loss a zero counts only if its width is under a fifth of its energy, and this one's width is 0.44 eV. The lowest zero that is sharp, or has little loss, is the plasmon at 8.48 eV.", "Up to 8 eV, the mean ε₂ of the transitions between bands has local peaks of 8.6 at 3.3 eV and 11 at 6.5 eV. It is already over 1 at 0.3 eV, the lowest energy that is looked at, so no onset is given. A clear window, in which it stays under 1 just above the plasmon, is looked for only where the plasmon lies under 5 eV.", "Between 0.5 and 5 eV, a small sphere of it in water absorbs with its most prominent peak at 4.68 eV, where its cross-section for each volume is 44 μm² per μm³ and ε is 1.8 + 3.8i. The sphere's plasmon needs ε₁ near −3.5 and a small ε₂.", "The remaining notes are on the crystal's structure and ground state.", "Another structure of this formula, one built by analogy with a form of NaRh₂O₄, in space group Pnma, lies 25 meV per atom below the crystal.", "The magnetic order is undecided, since the lowest states are too close to rank with confidence.", "The Cu and Rh ions lie on a symmetry axis and, by a rough count from the net moment, may have their d level partly filled, and no run started from a Jahn–Teller distortion that alternates from ion to ion. So r²SCAN+U could have missed a gap that needs such a distortion, or an order of the orbitals or charges.", "The crystal comes out as a metal with its U, which suits insulators: a U favours moments, and an order of charges or orbitals that would open a gap can be missed."]}, "run_times": {"this_property": ["r²SCAN+U single point with independent-particle optics (14 atoms, 8×8×8 k-mesh, 72 empty bands, spin-polarised): 21 min on 4 vCPUs (AMD EPYC)."]}}